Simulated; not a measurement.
{"formula": "Mn3Cl7F", "space_group": "Cm", "property": "plasma frequency and Fermi velocity", "method": {"name": "r²SCAN+U+rVV10 (U = 1.7 eV on Mn)", "program": "The DFT code and BoltzTraP2 26.3.1", "known_error": "In our tests on 28 metals, its plasma frequencies missed the measured ones by 13% in the median and were mostly too high, most of all in the magnets Fe and FeSn, at 1.7 and 2.6 times the measured."}, "notes": ["BoltzTraP2 interpolated the bands from 644 irreducible k-points. The sums over the Fermi surface are at 300 K, without spin–orbit coupling. The plasma frequency is Drude's, unscreened. All electrons are taken to have one mean free path λ, which isn't calculated. Correlations that make electrons heavier are left out.", "These figures depend on the U, and this method can leave a real Mott insulator metallic.", "These are the figures of the magnetic order that is given, and can change much with that order.", "The remaining notes are on the crystal's structure and ground state.", "r²SCAN+U+rVV10 can choose the wrong magnetic order, or give one to a crystal that really has none."], "caution": "Some of these results are doubtful; see the notes after them.", "structure": {"cell": {"a": 12.038, "b": 7.02, "c": 7.942, "beta": 134.55}, "sites": [["Mn", "2a", 0, 0, 0], ["Mn", "4b", 0.2481, 0.2458, 0.0102], ["Cl", "2a", 0.4352, 0, 0.2336], ["Cl", "2a", 0.566, 0, 0.7902], ["Cl", "2a", 0.9604, 0, 0.272], ["Cl", "4b", 0.2113, 0.2494, 0.256], ["Cl", "4b", 0.2872, 0.2508, 0.7661], ["F", "2a", 0.0907, 0, 0.847]], "relaxed_in": "r²SCAN+U+rVV10 (U = 1.7 eV on Mn)", "starting_structure": "a calculated one from the Alexandria database"}, "values": {"plasma_frequency_eV": 0.21, "rms_fermi_velocity_1e5_m_per_s": 0.98, "resistivity_times_mean_free_path_1e-16_ohm_m2": null, "lowest_plasma_frequency_eV": 0.13, "highest_plasma_frequency_eV": 0.27, "resistivity_times_mean_free_path_along_best_axis_1e-16_ohm_m2": 877, "resistivity_times_mean_free_path_along_worst_axis_1e-16_ohm_m2": null, "spin_polarisation_of_current_percent": 100}, "ground_state": {"method": "r²SCAN+U+rVV10", "program": "dft", "energy_above_hull_meV_per_atom": 46, "magnetic_order": "ferromagnetic", "kind_of_order_is_decided_in_this_method": false}, "notes_on_the_results": {"notes": ["The plasma frequency is 0.27 eV at 12° from c, 0.20 along b and 0.13 at 12° from the normal to the bc plane, with a root mean square of 0.21.", "The resistivity times λ is 877 × 10⁻¹⁶ Ω m² at 16° from c, 1100 along b and 2600 at 16° from the normal to the bc plane, with a harmonic mean of 1200. A product of over 999 isn't given as a value, since it is only rough, and the k-mesh's noise can make it far too low.", "The mean plasma frequency is 0.21 eV for the majority spin and 0.00 eV for the minority spin, which add in squares. In these sums the two spins have 0.04 and 0.00 states per eV and atom. With one relaxation time, the current's spin polarisation is 100%, in favour of the majority spin.", "A plasma frequency under 0.2 eV may be mostly the k-mesh's noise.", "In this method it has few carriers, whose number rests on a slight overlap of the bands, so these figures are only rough.", "The remaining notes are on the crystal's structure and ground state.", "The magnetic order is undecided, since the lowest states are too close to rank with confidence.", "The gap depends on the order: in r²SCAN+U+rVV10 and on the same k-points, another state, with opposed spins and no net moment, has a gap of 0.50 eV.", "The crystal comes out as a metal with its U, which suits insulators: a U favours moments, and an order of charges or orbitals that would open a gap can be missed."]}, "run_times": {"this_property": ["r²SCAN+U+rVV10 single point with band energies, 6 runs (11 atoms, 384 k-points, spin-polarised): from 34 s (bands at 95 k-points) to 95 s (bands at 322 k-points) on 16 vCPUs (Intel Xeon), summing to 6.7 min.", "BoltzTraP2, band interpolation and Boltzmann transport, 3 runs (11 atoms, 4 bands): from 3 s (95 irreducible k-points) to 4 s (644 irreducible k-points) on 4 vCPUs (AMD EPYC), summing to 10 s.", "Together these used 1.8 vCPU-hours."]}}